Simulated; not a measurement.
{"formula": "MgRhSb", "space_group": "Pnma", "property": "plasma frequency and Fermi velocity", "method": {"name": "r²SCAN", "program": "The DFT code and BoltzTraP2 26.3.1", "known_error": "In our tests on 28 metals, its plasma frequencies missed the measured ones by 13% in the median and were mostly too high, most of all in the magnets Fe and FeSn, at 1.7 and 2.6 times the measured."}, "notes": ["BoltzTraP2 interpolated the bands from 400 irreducible k-points. The sums over the Fermi surface are at 300 K, without spin–orbit coupling. The plasma frequency is Drude's, unscreened. All electrons are taken to have one mean free path λ, which isn't calculated. Correlations that make electrons heavier are left out."], "caution": "The crystal's structure or ground state is in some doubt; see the notes after the results.", "structure": {"cell": {"a": 7.042, "b": 4.532, "c": 7.279}, "sites": [["Mg", "4c", 0.0237, 0.25, 0.2064], ["Rh", "4c", 0.3605, 0.25, 0.9507], ["Sb", "4c", 0.2269, 0.25, 0.6107]], "relaxed_in": "r²SCAN", "starting_structure": "a calculated one from the Alexandria database"}, "values": {"plasma_frequency_eV": 3.57, "rms_fermi_velocity_1e5_m_per_s": 4.07, "resistivity_times_mean_free_path_1e-16_ohm_m2": 17.9, "lowest_plasma_frequency_eV": 2.57, "highest_plasma_frequency_eV": 4.62, "resistivity_times_mean_free_path_along_best_axis_1e-16_ohm_m2": 11.0, "resistivity_times_mean_free_path_along_worst_axis_1e-16_ohm_m2": 31.7}, "ground_state": {"method": "r²SCAN", "program": "dft", "energy_above_hull_meV_per_atom": 88, "magnetic_order": "none"}, "notes_on_the_results": {"notes": ["The plasma frequency is 4.62 eV along b, 3.21 along c and 2.57 along a, with a root mean square of 3.57. On their own k-mesh, these sums have 0.57 states per eV and atom at the Fermi level.", "The resistivity times λ is 11.0 × 10⁻¹⁶ Ω m² along b, 22.3 along c and 31.7 along a, with a harmonic mean of 17.9.", "The remaining notes are on the crystal's structure and ground state.", "Another structure of this formula, one from OQMD in space group F-43m, lies 57 meV per atom below the crystal."]}, "run_times": {"this_property": ["r²SCAN single point with band energies, 5 runs (12 atoms, 192 k-points): from 12 s (bands at 69 k-points) to 22 s (bands at 400 k-points) on 16 vCPUs (Intel Xeon), summing to 87 s.", "BoltzTraP2, band interpolation and Boltzmann transport, 3 runs (12 atoms, 7 bands): from 3 s (69 irreducible k-points) to 5 s (400 irreducible k-points) on 4 vCPUs (AMD EPYC), summing to 13 s.", "Together these used 24 vCPU-minutes."]}}